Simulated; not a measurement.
{"reaction": "SbH2(OEt) → SbH + EtOH", "what": "Reductive elimination of H–OEt from ethoxodihydridoantimony, in the gas", "ligands": {"OEt": "ethoxo"}, "about": "Each species is calculated as one uncharged molecule in vacuum, in its lowest form found, whatever its form in a real solid, liquid or vapour. Molecules are chosen to fill series, and some have never been made.", "series": ["Reductive elimination of H–OEt from MH2(OEt), in the gas", "Reductive elimination of H–X from SbH2X, in the gas"], "method": {"program": "The DFT code, in Gaussian basis sets, with all electrons and scalar relativity (X2C).", "structures": "Shapes, conformers and spins were searched with the learned potential OrbMol-v2. The lowest few of each spin were then relaxed in PBE0-D3(BJ), which also gave the harmonic vibrations. That used x2c-TZVPPall on C and H, and the energies' basis on other atoms.", "energies": "Single points on those structures, each with a search for lower electronic states, in x2c-TZVPPall (quadruple zeta from K on) with added diffuse functions, and with no counterpoise correction. Open shells are unrestricted, and so is a singlet where that lowers it. Each species has the spin that is lowest in ωB97M-V, which is the main method. ωB97M(2) is a double hybrid.", "CCSD(T)": "On restricted Hartree–Fock orbitals, in x2c-TZVPPall, plus MP2's change on going to x2c-QZVPPall with added diffuse functions. Hf to Hg instead have cc-pwCVTZ-PP and cc-pwCVQZ-PP, with core potentials. The valence is correlated, with any shells just under it, and the rest is frozen. It isn't extrapolated to a complete basis.", "thermal_terms": "An ideal gas at 1 bar, of rigid rotors with PBE0-D3(BJ)'s unscaled harmonic vibrations. The entropy of modes under about 100 cm⁻¹ is damped by Grimme's formula. Only one conformer counts, so entropies and free energies of floppy molecules are rough. All the methods share these terms, and the spin–orbit shift.", "charges_and_bond_orders": "Intrinsic charges and spin populations come from the DFT code's own form of intrinsic atomic orbitals, and bond orders are Wiberg–Mayer indices in similar orbitals.", "spin_orbit_coupling": "Its shift is that of self-consistent two-component PBE0, in a triple-zeta basis with spin–orbit core potentials on heavy atoms. A light degenerate radical has its first-order lowering instead, and a free F, Cl or Br atom has its hydride's shift plus that lowering (an atom's from the DFT code's built-in PBE atom)."}, "check_against_measurements": "This reaction counts as unchecked, as the check had too few cases like it. On 16 measured enthalpies of reductive elimination (of H2, CH4, SiH4 or a halogen, mostly from groups 13 and 14), ωB97M-V is off by a mean of 11 kJ/mol (3.7%), and passes the marks that were set beforehand.", "check_of_the_search": "Of 139 random reactions that were searched again, with 2.5 times the effort and other random starts, 0 of 263 species and 2 of 32 saddles came out over 4 kJ/mol lower. The largest fall in a barrier was 41 kJ/mol (13%). The reaction enthalpies moved by a mean of 0.1 kJ/mol (0.04%). That leaves out 1 whose repeat hadn't ended.", "products_less_reactants": {"enthalpy_at_298_K_kJ_per_mol": {"ωB97M-V": 95.5, "PBE0-D3(BJ)": 94.4, "r²SCAN-D4": 97.4, "ωB97M(2)": 102.3, "CCSD(T)": 93.5}, "agreement": "The 5 values agree on its sign. They span 9 kJ/mol, or 9% of ωB97M-V's.", "its_parts_kJ_per_mol": {"ωB97M-V electronic energy": 92.9, "spin–orbit shift": -4.4, "PBE0-D3(BJ) zero-point energy": 2.8, "heating to 298 K": 4.1}, "PBE0-D3(BJ)_entropy_at_298_K_J_per_mol_K": 145, "ωB97M-V_Gibbs_energy_at_1_bar_kJ_per_mol": {"298 K": 52, "500 K": 22, "700 K": -8}, "D3(BJ)_dispersion's_part_of_PBE0's_value_kJ_per_mol": 8.0}, "barrier": {"path": "One step, in the reactant's spin, in which a hydrogen moves from the centre to the ligand, which leaves. No other mechanism was searched, and one may be faster. No saddle in the product's spin was searched, nor the crossing to it, so the real rate may be higher or lower by powers of ten.", "search": "It's the lowest found in 24 tries with the learned potential OrbMol-v2, refined in PBE0-D3(BJ). It was followed downhill to both sides in PBE0-D3(BJ) too.", "check_against_measurements": "This reaction counts as unchecked, as the check had too few cases like it. A check on 9 measured activation energies (of β-hydride elimination from alkyls of B, Al and Ga, and of the decay of SiH4, Si2H6 and GeH4) missed its marks, as only 5 gave a saddle in PBE0. With ωB97M-V added for such saddles, 9 of the same cases give one, and ωB97M-V is off by a mean of 10 kJ/mol (6.3%), and most on Si2H6, whose saddle lies under its products. Its changes between like molecules are 83% off, and too few are clear for a verdict.", "notes": ["The saddle is a singlet, and leads to products of that spin or to their complex. Reaching the triplet product needs a change of spin, and a saddle in that spin may lie lower."], "from_the_separate_reactants_to_the_saddle_without_tunnelling": {"enthalpy_at_298_K_kJ_per_mol": {"ωB97M-V": 197.6, "PBE0-D3(BJ)": 187.8, "r²SCAN-D4": 182.0, "ωB97M(2)": 195.3, "CCSD(T)": 190.6}, "agreement": "The 5 values agree on its sign. They span 16 kJ/mol, or 8% of ωB97M-V's.", "its_parts_kJ_per_mol": {"ωB97M-V electronic energy": 204.7, "spin–orbit shift": -1.8, "PBE0-D3(BJ) zero-point energy": -5.1, "heating to 298 K": -0.2}, "PBE0-D3(BJ)_entropy_at_298_K_J_per_mol_K": 5, "ωB97M-V_Gibbs_energy_at_1_bar_kJ_per_mol": {"298 K": 196, "500 K": 195, "700 K": 194}, "D3(BJ)_dispersion's_part_of_PBE0's_value_kJ_per_mol": -0.1}, "saddle_in_PBE0-D3(BJ)": {"imaginary_wavenumber_cm⁻¹": 1500, "breaking": [{"bond": "Sb–H", "length_Å": 1.816, "order": 0.66}, {"bond": "Sb–O", "length_Å": 2.166, "order": 0.71}], "forming": [{"bond": "O–H", "length_Å": 1.356, "order": 0.29}], "moving_hydrogen's_intrinsic_charge_e": 0.18, "centre's_intrinsic_charge_e": 0.28, "atoms_Å": "Sb 0.000 0.000 0.000; H 0.150 -1.697 0.627; H 0.072 -0.626 -1.597; C -2.520 -3.634 0.210; C -1.859 -2.416 -0.387; O -1.206 -1.683 0.636; H -1.778 -4.288 0.670; H -3.041 -4.198 -0.567; H -3.245 -3.345 0.972; H -2.595 -1.759 -0.868; H -1.135 -2.709 -1.159"}}, "rates": {"method": "Transition-state theory for this one path, with no tunnelling or recrossing. It's capped where the step or its reverse would outrun the collisions of hard spheres 5 Å across. No saddle in the product's spin was searched, nor the crossing to it, so the real rate may be higher or lower by powers of ten. It's the forward rate alone, in the high-pressure limit, so a small molecule at a reactor's pressure can be far slower, and a surface far faster. The rates aren't checked against measurements, and an error of 10 kJ/mol changes one 8-fold at 300 °C. The methods share their entropies, whose error can be tenfold too, and isn't in the spread.", "200 °C": {"log10_of_the_rate_per_s": {"ωB97M-V": -8.5, "PBE0-D3(BJ)": -7.5, "r²SCAN-D4": -6.8, "ωB97M(2)": -8.3, "CCSD(T)": -7.8}, "spread_across_methods_in_powers_of_ten": 1.7, "in_ωB97M-V": {"set_by": "the saddle", "ΔH_kJ_per_mol": 197, "log10_of_the_prefactor_of_exp(−ΔH/RT)_per_s": 13.2}}, "300 °C": {"log10_of_the_rate_per_s": {"ωB97M-V": -4.7, "PBE0-D3(BJ)": -3.8, "r²SCAN-D4": -3.3, "ωB97M(2)": -4.5, "CCSD(T)": -4.0}, "spread_across_methods_in_powers_of_ten": 1.4, "in_ωB97M-V": {"set_by": "the saddle", "ΔH_kJ_per_mol": 196, "log10_of_the_prefactor_of_exp(−ΔH/RT)_per_s": 13.2}}, "400 °C": {"log10_of_the_rate_per_s": {"ωB97M-V": -1.9, "PBE0-D3(BJ)": -1.2, "r²SCAN-D4": -0.7, "ωB97M(2)": -1.8, "CCSD(T)": -1.4}, "spread_across_methods_in_powers_of_ten": 1.2, "in_ωB97M-V": {"set_by": "the saddle", "ΔH_kJ_per_mol": 196, "log10_of_the_prefactor_of_exp(−ΔH/RT)_per_s": 13.2}}}, "species": [{"species": "SbH2(OEt)", "name": "ethoxodihydridoantimony", "formula": "C2H7OSb", "spin": "singlet", "starts_relaxed": {"by the learned potential": 32, "by DFT, until clearly higher": 2}, "in_PBE0-D3(BJ)": {"bonds_to_the_centre": [{"ligand": "H", "count": 2, "distances_Å": {"Sb–H": 1.724}, "bond_order": 0.94, "relaxed_force_constant_N_per_m": 213, "ligand's_intrinsic_charge_e": -0.13}, {"ligand": "OEt", "count": 1, "distances_Å": {"Sb–O": 1.959}, "bond_order": 0.78, "relaxed_force_constant_N_per_m": 317, "ligand's_intrinsic_charge_e": -0.46}], "angles_degrees": {"H–Sb–H": [89], "H–Sb–O": [96]}, "centre's_charge_e": {"intrinsic": 0.72, "Bader": 1.32}, "dipole_moment_D": 0.95, "highest_filled_level_eV": -7.61, "orbital_gap_eV": 6.52, "zero_point_energy_kJ_per_mol": 219.2, "entropy_at_298_K_J_per_mol_K": 337, "strongest_harmonic_infrared_bands_[cm⁻¹,km/mol]": [[616, 84], [1099, 90], [1134, 104], [1907, 380], [3134, 44]], "atoms_Å": "Sb 0.000 0.000 0.000; H 1.072 -1.036 -0.867; H -0.729 0.465 -1.491; C -2.708 -3.268 -0.020; C -1.708 -2.293 -0.590; O -1.311 -1.393 0.424; H -2.267 -3.828 0.806; H -3.030 -3.975 -0.787; H -3.586 -2.740 0.355; H -2.149 -1.742 -1.433; H -0.833 -2.830 -0.984"}}, {"species": "SbH", "name": "antimony monohydride", "formula": "HSb", "spin": "triplet", "⟨S²⟩_in_ωB97M-V": 2.005, "spins_tried": ["singlet", "triplet"], "starts_relaxed": {"by the learned potential": 18, "by DFT, until clearly higher": 2}, "in_PBE0-D3(BJ)": {"bonds_to_the_centre": [{"ligand": "H", "count": 1, "distances_Å": {"Sb–H": 1.716}, "bond_order": 0.99, "relaxed_force_constant_N_per_m": 221, "ligand's_intrinsic_charge_e": -0.08}], "centre's_charge_e": {"intrinsic": 0.08, "Bader": 0.33}, "centre's_intrinsic_spin_population": 2.05, "dipole_moment_D": 0.19, "highest_filled_level_eV": -6.46, "orbital_gap_eV": 3.59, "zero_point_energy_kJ_per_mol": 11.6, "entropy_at_298_K_J_per_mol_K": 212, "strongest_harmonic_infrared_bands_[cm⁻¹,km/mol]": [[1936, 176]], "atoms_Å": "Sb 0.000 0.000 0.000; H -1.532 -0.690 0.351"}}, {"species": "EtOH", "name": "ethanol", "formula": "C2H6O", "smiles": "CCO", "spin": "singlet"}], "run_times": ["search over shapes, conformers and spins, with the learned potential OrbMol-v2, 3 runs (2 to 11 atoms): 10 to 61 s each on 4 vCPUs (AMD EPYC).", "PBE0-D3(BJ) relaxations and vibrations, in the DFT code, 3 runs (2 to 11 atoms): 13 to 140 s each on 4 vCPUs (AMD EPYC).", "single points in four functionals, with PBE0's charges and bond orders, in the DFT code, 4 runs (2 to 11 atoms): 19 to 183 s each on 4 vCPUs (AMD EPYC).", "PBE0 single points without and with spin–orbit coupling, in the DFT code, 4 runs (2 to 11 atoms): 4 to 11 s each on 4 vCPUs (AMD EPYC).", "CCSD(T) in a triple-zeta basis, and MP2 in a quadruple-zeta one, in the DFT code, 2 runs (11 atoms): 34 to 37 s each on 16 vCPUs (AMD EPYC).", "CCSD(T) in a triple-zeta basis, and MP2 in a quadruple-zeta one, in the DFT code (2 atoms): 8 s on 4 vCPUs (AMD EPYC).", "CCSD(T) in a triple-zeta basis, and MP2 in a quadruple-zeta one, in the DFT code (9 atoms): 7 s on 8 vCPUs (AMD EPYC).", "search for the saddle point, with the learned potential OrbMol-v2 (11 atoms): 124 s on 4 vCPUs (AMD EPYC).", "PBE0-D3(BJ) saddle search and vibrations, in the DFT code (11 atoms): 244 s on 4 vCPUs (AMD EPYC)."]}